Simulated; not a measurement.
{"formula": "ScIrSi", "space_group": "P-62m", "property": "optical response and colour of a metal", "method": {"name": "r²SCAN", "program": "dft", "known_error": "In our tests on 21 metals, its reflectance near 633 nm missed the measured one by 4 percentage points in the median, but by 19 to 28 in copper, TiN and AuAl₂, and in an earlier test by 38 in VN."}, "notes": ["The spectrum is that of independent particles, without local fields or spin–orbit coupling. The free electrons' damping isn't calculated, but taken as 0.1 eV. The transitions between bands are smeared by 0.1 eV, and their lifetimes, which would smooth peaks and dips, are left out.", "A reflectance is a flat surface's at normal incidence, and the colour is that of its mirror reflection in daylight. They and ε are means over polarisations. The film is free-standing and has that mean ε, and the sunlight is AM1.5G. The sphere is far smaller than the wavelength, and a value for a range is a mean over photon energy. The dip is the lowest clear local minimum from 390 to 750 nm, and its place is only rough.", "The lowest plasmon is taken as the first energy at which ε₁ rises through zero with an ε₂ under 2, or under 5 if that zero is sharp. The strongest peak of energy loss can lie far higher. Over 8 eV ε₁ often grazes zero, so the plasmon can be many eV wide, and another zero could have counted. Its energy hasn't been tested against measurement."], "caution": "Some of these results are doubtful; see the notes after them.", "structure": {"cell": {"a": 6.538, "c": 3.805}, "sites": [["Sc", "3f", 0.4191, 0, 0], ["Ir", "3g", 0.753, 0, 0.5], ["Si", "1a", 0, 0, 0], ["Si", "2d", "1/3", "2/3", 0.5]], "relaxed_in": "r²SCAN", "starting_structure": "a calculated one from the Open Quantum Materials Database"}, "values": {"unscreened_plasma_energy_of_free_electrons_eV": 4.37, "least_unscreened_plasma_energy_over_polarisations_eV": 1.97, "polarisation_of_plasmon_and_onset": "along c", "lowest_plasmon_eV": 19.1, "interband_onset_eV": null, "reflectance_percent": {"450 nm": 42, "550 nm": 43, "633 nm": 52, "650 nm": 52}, "permittivity_at_633_nm": {"ε1": 4.5, "ε2": 17}, "dip_in_reflectance": {"wavelength_nm": 480, "reflectance_percent": 39}, "interband_ε2": {"0.5 eV": 25, "0.75 eV": 23, "1 eV": 18, "1.25 eV": 19, "1.5 eV": 16, "2 eV": 17, "3 eV": 14, "5 eV": 9.5}, "colour_CIELAB": {"L*": 73, "a*": 8, "b*": 5, "C*": 9}, "sunlight_absorbed_by_an_opaque_piece_percent": 46, "daylight_through_a_10_nm_film_percent": 35, "width_of_hyperbolic_range_eV": 0.22, "absorption_of_a_small_sphere_in_water_um2_per_um3": {"400 to 700 nm": 16, "700 to 1350 nm": 4.2}, "mean_interband_ε2_from_800_to_2500_nm": 20}, "ground_state": {"method": "r²SCAN", "program": "dft", "energy_above_hull_meV_per_atom": 50, "magnetic_order": "none"}, "notes_on_the_results": {"notes": ["The free electrons' plasma energy is 4.37 eV (2.0 across c and 7.0 along c). The plasmon is given for light polarised along c, where the crystal conducts best. That polarisation's ε₁ first rises through zero at 2.55 eV, but with an ε₂ of 6.5 that is too damped to count as a plasmon. The lowest zero that is sharp, or has little loss, is the plasmon at 19.10 eV.", "Up to 8 eV, the mean ε₂ of the transitions between bands has a local peak of 18 at 3.3 eV. For light polarised along c, the ε₂ of the transitions between bands is already over 1 at 0.3 eV, the lowest energy that is looked at, so no onset is given. A clear window, in which it stays under 1 just above the plasmon, is looked for only where the plasmon lies under 5 eV.", "At 633 nm, by axis, ε is 9.1 + 22i across c and −4.7 + 8.1i along c. Depending on the polarisation, it reflects 51% across c and 54% along c, a contrast of 4 points by the unrounded values.", "Between 0.5 and 5 eV, a small sphere of it in water absorbs with its most prominent peak at 2.24 eV, where its cross-section for each volume is 19 μm² per μm³ and ε is −2.7 + 7.0i for the polarisation that absorbs most. By 5 eV that cross-section has risen further, to 45. The sphere's plasmon needs ε₁ near −3.5 and a small ε₂.", "From 0.53 eV to 0.75 eV the crystal is hyperbolic: ε₁ is negative for one polarisation and positive for another, and in both larger in size than ε₂. The loss matters least at 0.64 eV, where ε is 25 + 20i across c and −120 + 44i along c. Its lower end is set by the positive ε₁, and just beyond it ε is 19 + 19i across c. Its upper end is set by the positive ε₁, and just beyond it ε is 27 + 27i across c.", "Its free electrons move almost only along one direction. Such a metal often opens a gap by a Peierls distortion, which needs a larger cell or less symmetry than the relaxation allows.", "The remaining notes are on the crystal's structure and ground state.", "The crystal lies 50 meV per atom above another structure of this formula, one from the Materials Project in space group Pnma."]}, "run_times": {"this_property": ["r²SCAN single point with independent-particle optics (9 atoms, 588 k-points, 123 bands, k·p interpolation between the k-points): 2.9 min on 4 vCPUs (Intel Xeon)."]}}